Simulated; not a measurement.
{"formula": "LaSb3O9", "space_group": "Cmcm", "property": "point defect", "of": {"defect": "Sb on La's site"}, "method": {"name": "r²SCAN supercell at one k-point, searched from several starting structures in PBEsol, corrected for its size, and set against HSE06's band edges", "program": "VASP 6.6.1, with our DFT code for the band edges and the permittivity, and pydefect 0.10.1 for the correction", "known_error": "This sort of defect wasn't checked systematically, but donors' levels deeper than 0.1 eV were 0.4 eV from measured ones on average, and anion vacancies' 0.6 eV; formation energies were 0.5 eV off for Schottky and Frenkel pairs, nearly all in halides, and a like calculation of neutral oxygen vacancies was 0.8 eV off."}, "notes": ["Charges from +2 to 0 were calculated, in a supercell of 104 atoms whose images lie 11.0 Å apart. There, at one mean-value k-point, away from Γ, VASP relaxed ten defect structures with PBEsol, and then, with r²SCAN, the best at each charge that the defect held. A relaxation stops, often at its first step in the second functional, once it is predicted to gain under 4 meV more in the first or 8 meV in the second, and that gain is counted. One that runs out of steps may have up to 50 meV left. The size correction (after Kumagai and Oba) uses a static permittivity of 12.7 to 19.9 by axis.", "O₂ is taken as no richer than at 1000 K and 1 bar, and all else is at 0 K.", "The remaining notes are on the crystal's structure and ground state.", "The gap in r²SCAN is typically 20 to 30% too narrow, by our tests."], "caution": "Some of these results are doubtful; see the notes after them.", "structure": {"cell": {"a": 6.556, "b": 8.894, "c": 11.816}, "sites": [["La", "4c", 0, 0.2552, 0.25], ["Sb", "4a", 0, 0, 0], ["Sb", "8f", 0, 0.3783, 0.5917], ["O", "4c", 0, 0.5607, 0.25], ["O", "8f", 0, 0.1638, 0.6151], ["O", "8f", 0, 0.3961, 0.074], ["O", "16h", 0.196, 0.112, 0.0984]], "relaxed_in": "r²SCAN", "starting_structure": "a measured one from the Crystallography Open Database"}, "values": {"host_band_gap_eV": 3.51, "stable_charges": [0], "further_charges_may_be_stable": true, "transition_levels": [], "formation_energy_with_fermi_level_at_valence_band_top_eV": {"+1": 0.81, "0": 0.81}, "formation_energy_with_fermi_level_in_mid_gap_eV": 0.81, "growth_for_these_energies": {"favours_the_defect": "most", "chemical_potentials_from_elements_at_0_K_eV": {"Sb": -2.3, "La": -9.38}, "in_equilibrium_with": ["O₂ gas at 1000 K and 1 bar", "solid SbO₂ from the Materials Project"]}, "opposite_growth": {"chemical_potentials_from_elements_at_0_K_eV": {"Sb": -2.59, "La": -8.49}, "in_equilibrium_with": ["O₂ gas at 1000 K and 1 bar", "solid LaSbO₄ from the Materials Project"], "adds_to_formation_energy_eV": 1.19}}, "ground_state": {"method": "r²SCAN", "program": "our DFT code", "energy_above_hull_meV_per_atom": 0, "magnetic_order": "none"}, "notes_on_the_results": {"notes": ["Aligned by the mean electrostatic potential, HSE06's valence-band top lies 0.87 eV below r²SCAN's, and its conduction-band bottom 0.28 eV above r²SCAN's, whose gap is 2.37 eV with the supercell's settings. These values leave out spin–orbit coupling, which hardly changes the ground state's gap. Unless it is said below, a deep level stays put while those edges move, so its depth changes by that edge's shift.", "The defect is neutral at every Fermi level, with no level in the gap. No positive state was found to be stable in the gap (though +1 misses by under 0.01 eV).", "At a charge of 0, it has 3 O at 2.07 Å, where La had 7 O at 2.43 to 2.72 Å (of which 4 O are now 2.85 to 3.08 Å away), and lies 0.5 Å off the site.", "No run was made at a negative charge, since the search stops where PBEsol shows no level of the defect's own for more electrons, so such a state isn't ruled out.", "The charge +1 would be stable if its energy weren't taken to move with the valence-band top from r²SCAN to HSE06. In our runs HSE06 gave about two thirds of such defects a positive charge, so any level near that band may be wrong, and +1 may be stable.", "At a charge of +1, where it isn't stable, the last carriers may be the band's own, which only so small a cell holds near the defect. Only the nearest neighbours are listed, so longer bonds may be left out. HSE06 often makes so wide a gap too narrow, by a few tenths of an eV or, in the widest, by over 2 eV, so levels may lie further from one edge or both than is given, and one just inside the true gap may be missed. The edges' error also passes into the formation energies of charged states, and of those with a shallow or localised carrier.", "The remaining notes are on the crystal's structure and ground state.", "The crystal's relaxation began in space group P2_1/m with 26 atoms in the primitive cell, and ended within 0.03 Å of the higher symmetry of space group Cmcm."]}, "run_times": {"this_property": ["Our DFT code, r²SCAN single point (26 atoms, 24 k-points): 29 s on 4 vCPUs (Intel Xeon).", "Our DFT code, r²SCAN single point (26 atoms, 120 k-points): 14 s on 16 vCPUs (AMD EPYC).", "Our DFT code, HSE06 single point (26 atoms, 24 k-points): 1.8 min on 16 vCPUs (AMD EPYC).", "Our DFT code, r²SCAN single point with band energies (26 atoms, 72 k-points, bands at 4 k-points): 9 s on 16 vCPUs (AMD EPYC).", "Our DFT code, r²SCAN DFPT Γ-point phonons, permittivity and Born charges with their ground state (26 atoms, 48 k-points, further k-points of its own for the field's response): 2.1 min on 16 vCPUs (AMD EPYC).", "pydefect, finite-size charge corrections, 6 runs: 2 s each on 4 vCPUs, summing to 12 s.", "Its runs, timed or not, include those on the perfect crystal, and any on an element, but not those behind its hull of competing phases."]}}